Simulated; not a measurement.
{"formula": "K2CaMgSb2", "space_group": "P-4m2", "property": "Bader charges", "method": {"name": "r²SCAN+rVV10, with Bader's analysis of the density", "program": "our DFT code", "known_error": "In our tests on over 100 crystals, our DFT code's and VASP's mean charges of an element differed by 0.01 e in the median, and by about 0.3 e at most, in perchlorates, where our DFT code's match a calculation with all the electrons."}, "notes": ["A Bader charge is not an oxidation state: in a salt it's usually smaller, and in an alloy it also counts how the atoms share the space.", "Our own script averages the atoms' charges, and gives any maximum of the density on a bond between two like atoms of a non-metal or metalloid to those atoms.", "The values leave out spin–orbit coupling.", "The remaining notes are on the crystal's structure and ground state.", "The gap in r²SCAN+rVV10 is typically 20 to 30% too narrow, by our tests.", "With spin–orbit coupling a gap in r²SCAN+rVV10 is usually too narrow, so it needn't be nearer the real one than the gap without."], "values": {"mean_charges_e": {"K": 0.76, "Ca": 1.34, "Mg": 1.46, "Sb": -2.16}, "mean_basin_volumes_Å3": {"K": 25.4, "Ca": 15.4, "Mg": 9.4, "Sb": 66.1}}, "structure": {"cell": {"a": 5.021, "c": 8.243}, "sites": [["K", "2g", 0, 0.5, 0.3586], ["Ca", "1a", 0, 0, 0], ["Mg", "1b", 0.5, 0.5, 0], ["Sb", "2g", 0, 0.5, 0.7927]], "relaxed_in": "r²SCAN+rVV10", "starting_structure": "a calculated one from the Open Quantum Materials Database"}, "ground_state": {"method": "r²SCAN+rVV10", "program": "our DFT code", "energy_above_hull_meV_per_atom": 12, "magnetic_order": "none"}, "run_times": {"this_property": ["Our DFT code, r²SCAN+rVV10 single point with Bader charges (6 atoms, 192 k-points): 23 s on 4 vCPUs (Intel Xeon)."]}}